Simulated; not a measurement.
{"formula": "AgCuInGaTe4", "space_group": "I-4", "property": "point defect", "of": {"defect": "Mg on In's site"}, "method": {"name": "r²SCAN+rVV10 supercell at one k-point, searched from several starting structures in PBEsol, corrected for its size, and set against HSE06's band edges", "program": "VASP 6.6.1, with our DFT code for the band edges and the permittivity, and pydefect 0.10.1 for the correction", "known_error": "Twenty-four acceptors' levels were 0.26 eV from measured ones on average, and mostly too deep; formation energies were 0.5 eV off for Schottky and Frenkel pairs, nearly all in halides, and a like calculation of neutral oxygen vacancies was 0.8 eV off."}, "notes": ["Charges from +1 to −1 were calculated, in a supercell of 48 atoms whose images lie 11.6 Å apart. There, at one mean-value k-point, away from Γ, VASP relaxed eight defect structures with PBEsol, and then, with r²SCAN+rVV10, the best at each charge that the defect held. A relaxation stops, often at its first step in the second functional, once it is predicted to gain under 4 meV more in the first or 8 meV in the second, and that gain is counted. One that runs out of steps may have up to 50 meV left. The size correction (after Kumagai and Oba) uses a static permittivity of 12.8 to 13.4 by axis.", "Only the nearest neighbours are listed, so longer bonds may be left out.", "The remaining notes are on the crystal's structure and ground state.", "r²SCAN+rVV10 puts Cu's and Ag's filled d levels too high, so such a compound's gap is typically 0.6 to 1.1 eV too narrow, and can close.", "With spin–orbit coupling a gap in r²SCAN+rVV10 is usually too narrow, so it needn't be nearer the real one than the gap without."], "values": {"host_band_gap_eV": 1.1, "stable_charges": [0, -1], "transition_levels": [{"charges": "0/-1", "above_valence_band_eV": 0.03, "below_conduction_band_eV": 1.08, "kind": "shallow acceptor"}], "formation_energy_with_fermi_level_at_valence_band_top_eV": {"0": 0.6, "-1": 0.62}, "formation_energy_with_fermi_level_in_mid_gap_eV": 0.07, "growth_for_these_energies": {"favours_the_defect": "most", "chemical_potentials_from_elements_at_0_K_eV": {"Mg": -1.97, "In": -1.05}, "in_equilibrium_with": ["the phases into which the crystal would decompose, in its place", "solid AgInTe₂ from the Materials Project", "solid Ag₂Te from the Materials Project", "solid MgTe from the Materials Project", "solid MgTe₂ from the Materials Project"]}}, "structure": {"cell": {"a": 6.256, "c": 12.25}, "sites": [["Ag", "2a", 0, 0, 0], ["Cu", "2c", 0, 0.5, 0.25], ["In", "2d", 0, 0.5, 0.75], ["Ga", "2b", 0, 0, 0.5], ["Te", "8g", 0.2241, 0.2581, 0.3744]], "relaxed_in": "r²SCAN+rVV10", "starting_structure": "a calculated one from the Materials Project"}, "ground_state": {"method": "r²SCAN+rVV10", "program": "our DFT code", "energy_above_hull_meV_per_atom": 5, "magnetic_order": "none"}, "notes_on_the_results": {"notes": ["Aligned by the mean electrostatic potential, HSE06's valence-band top lies 0.35 eV below r²SCAN+rVV10's, and its conduction-band bottom 0.18 eV above r²SCAN+rVV10's, whose gap is 0.57 eV with the supercell's settings. These values leave out spin–orbit coupling, which narrows the ground state's gap by 0.18 eV. Unless it is said below, a deep level stays put while those edges move, so its depth changes by that edge's shift.", "The level (0/−1) is shallow: no deeper state of its hole was found by a search that began in PBEsol, and a hydrogen-like model with a calculated band mass of 0.31 free-electron masses binds it by roughly 0.025 eV.", "At a charge of −1, it has 4 Te at 2.77 Å, where In had 4 Te at 2.81 Å.", "These energies put the crystal 5 meV per atom above its competing phases of other formulas, which is within the functional's error, so it is taken as level with them, which narrows the chemical potentials' range or fixes them.", "With the Fermi level less than 0.48 eV below the conduction-band bottom its energy is below zero, so it would form until it had pushed the Fermi level back."]}, "run_times": {"this_property": ["Our DFT code, r²SCAN single point, 2 runs (8 atoms): 13 s (36 k-points) and 27 s (144 k-points) on 4 vCPUs (Intel Xeon Platinum 8488C).", "Our DFT code, r²SCAN single point with band energies, 3 runs (8 atoms): from 14 s (5×5×5 k-mesh, bands at 3 k-points) to 46 s (75 k-points, bands at 4 k-points) on 4 vCPUs, summing to 1.7 min.", "Our DFT code, HSE06 single point with band energies (8 atoms, 75 k-points, bands at 1 k-point): 69 s on 16 vCPUs (Intel Xeon).", "Our DFT code, r²SCAN DFPT Γ-point phonons, permittivity and Born charges with their ground state (8 atoms, 144 k-points, further k-points of its own for the field's response): 2.8 min on 16 vCPUs (Intel Xeon).", "pydefect, finite-size charge corrections, 7 runs: 3 to 5 s each on 4 vCPUs (AMD EPYC), summing to 25 s.", "Its runs, timed or not, include those on the perfect crystal, and any on an element, but not those behind its hull of competing phases."]}}